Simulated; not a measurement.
{"material": "amorphous SiO₂/largely crystalline HfO₂ with an oxide layer of 75% Ba and 25% Ca", "family": "dipole layers between amorphous silica and largely crystalline hafnia", "design": {"dopant": "Ca", "codopant": "Ba", "share": 75}, "added_cations_1e14_per_cm2": {"Ba": 5.44, "Ca": 1.81}, "method": "Learned potentials made this structure. NEP89 quenched the two films, and PET-MAD relaxed them, and then, with every mass set to 25 u, melted the middle of the stack at 5000 K, held it at 3200 K for 4.5 ps, cooled it to 1400 K in 9 ps and then to 100 K, and relaxed it. r²SCAN at 500 eV (PAW, Γ point, dipole correction) then relaxed it for up to 12 steps, towards 0.12 eV/Å. Atoms tagged 0 stayed where the potentials put them, and those tagged 2 moved as one body. The undoped stacks' and crystalline oxides' values were calculated beforehand in the DFT code, with the same PAW files. A threshold shift is the vacuum step of a blank, which is the same stack with a layer of HfO₂, less this stack's.", "check_against_measurements": "This method missed its check: for six elements, differences between mean shifts were 0.32 V off, where 0.25 was allowed and predicting no change gives 0.44. That supports a large change's direction, and not its size. The other quantities are unchecked. No measured shift was compared for Ba. No measured shift was compared for Ca.", "limits": "There is no silicon channel, gate metal or fixed charge, and the layer was put at the interface by hand. The potentials have no explicit long-range electrostatics. PET-MAD's energies favour large dipoles more than r²SCAN's do, so it probably exaggerates differences between layers. The slab's free faces can set its gap. The melt's height is fixed by an assumed volume for each oxide, which the added thickness mostly repeats.", "note": "This is one small glass. Its step scatters from glass to glass by 0.6 to 1.2 V, depending on the layer, so only the mean of many is a prediction. A state's shares are as the DFT code divides it among the atoms, and another division would give other shares.", "zero_of_the_shifts": "The blank only adds HfO₂ to HfO₂, which should shift nothing, yet its vacuum step lies 0.26 ± 0.05 V from that of the stack with no layer, for an unknown cause. So the zero of these shifts is unsure by about that much, and those from the blank were mostly more negative than the measured ones.", "threshold_shift_of_all_cells_V": {"mean": -1.33, "standard_error": 0.085, "cells": 128, "mean_from_the_stack_with_no_layer": -1.065}, "r2SCAN": {"vacuum_step_hafnia_less_silica_eV": -0.511, "slab_gap_eV": 4.155, "highest_filled_state_shares": {"O": 0.95, "Si": 0.01, "Hf": 0.03, "Ba": 0.02, "Ca": 0.0}, "lowest_empty_state_shares": {"O": 0.67, "Si": 0.25, "Hf": 0.02, "Ba": 0.05, "Ca": 0.0}, "threshold_shift_V": -0.487, "largest_force_left_eV_per_angstrom": 0.189, "dopants": {"Ba": {"effective_coordination_number": 5.85, "oxygen_bond_angstrom": 2.708, "share_of_its_oxygens_on_Si": 0.64, "share_of_its_oxygens_on_Hf": 0.46}, "Ca": {"effective_coordination_number": 5.32, "oxygen_bond_angstrom": 2.345, "share_of_its_oxygens_on_Si": 0.5, "share_of_its_oxygens_on_Hf": 0.67}}, "Si_O_Si_bridges": 43, "oxygens_on_one_Si": 11, "O_O_bonds": 0}, "structure_from_the_learned_potentials": {"cell_angstrom": [10.5, 10.5, 30.0], "elements": "O O Si Si Si Si O Si O O O Si O O O O O O O O Si Si Si Si O O O O O O O Si O O O O O O Si O Si O O O Si Si Si Si O O Si Si Si O O O Si O O O O O O Si Si Si O O O O O O Hf O O O Hf O Hf O O Hf Hf O Hf O O O O Hf O Hf Hf O O O O O O O O O O O O O O O O Hf O O Hf Hf O Hf O O O O Hf Hf Hf O Hf Hf Hf Hf O O O O O O Hf O O O O Hf Hf O O Hf Ba Ba Ca Ca Ba O O Ba O O O Ba O O O Ba", "tags": "0100001111100111010100100100001000100110110110111110111110110001001100001121112222212221222111221122212121111112122221121212122112112221121121211111111111111111", "positions_angstrom": [[1.488, 1.186, 7.215], [3.584, 0.001, 12.821], [5.208, 3.607, 6.559], [2.001, 6.512, 8.78], [0.108, 1.765, 7.91], [2.524, 10.424, 6.989], [8.736, 2.794, 11.11], [7.208, 2.332, 10.828], [3.655, 1.208, 10.429], [6.373, 1.988, 12.175], [0.226, 3.577, 11.699], [10.142, 4.735, 8.21], [2.964, 9.984, 8.508], [7.957, 5.056, 11.893], [5.355, 9.578, 10.13], [9.181, 9.203, 13.469], [0.076, 7.246, 5.416], [10.288, 8.592, 11.076], [6.92, 10.474, 6.428], [6.306, 6.805, 12.792], [5.449, 0.636, 6.762], [6.545, 5.991, 6.701], [3.081, 1.249, 11.991], [3.738, 6.014, 6.424], [5.057, 3.62, 8.176], [6.553, 3.559, 10.036], [7.717, 6.801, 5.945], [5.443, 2.107, 6.082], [2.614, 6.814, 5.592], [1.752, 9.341, 6.058], [1.956, 7.107, 10.303], [5.653, 4.68, 9.239], [9.348, 0.839, 7.401], [1.266, 7.563, 7.784], [7.765, 9.295, 11.232], [9.539, 5.99, 7.389], [3.376, 6.123, 8.009], [3.256, 7.353, 14.576], [9.385, 4.485, 11.154], [9.103, 8.836, 6.531], [6.331, 5.411, 12.021], [0.231, 1.781, 9.535], [10.342, 3.314, 7.429], [9.7, 0.624, 11.734], [0.419, 3.065, 16.507], [9.23, 7.217, 6.345], [5.34, 2.723, 13.209], [9.253, 9.586, 11.912], [5.318, 5.538, 10.64], [9.23, 4.652, 9.537], [0.037, 1.944, 11.177], [4.172, 0.146, 9.387], [1.772, 7.971, 14.401], [9.72, 2.005, 16.225], [10.255, 5.986, 11.634], [3.76, 2.617, 12.663], [0.688, 7.296, 11.405], [7.96, 9.428, 8.625], [1.504, 1.496, 11.853], [7.276, 1.007, 9.949], [6.523, 4.466, 6.133], [3.907, 4.44, 5.996], [3.986, 0.092, 6.242], [7.034, 9.916, 9.923], [1.427, 7.761, 6.168], [8.323, 10.082, 7.199], [10.32, 4.636, 16.411], [0.628, 7.029, 15.144], [5.176, 6.732, 6.234], [1.083, 5.178, 8.82], [6.45, 5.825, 8.352], [5.37, 0.556, 8.381], [7.563, 1.754, 20.41], [4.128, 5.585, 18.976], [7.472, 4.21, 22.762], [0.513, 10.459, 18.985], [5.715, 9.805, 18.932], [7.139, 8.373, 19.232], [7.473, 7.991, 24.141], [0.478, 6.745, 22.559], [3.973, 4.216, 22.771], [5.724, 5.327, 23.045], [3.971, 7.994, 24.147], [2.015, 7.997, 20.475], [5.723, 0.083, 23.054], [0.473, 4.215, 22.771], [9.223, 1.446, 24.534], [5.718, 5.842, 20.949], [2.222, 1.45, 24.541], [3.973, 2.746, 24.165], [5.723, 1.448, 24.531], [0.3, 6.826, 20.406], [7.614, 6.822, 20.436], [4.14, 3.076, 18.835], [2.223, 9.143, 24.578], [2.223, 3.895, 24.584], [0.653, 5.439, 18.937], [2.2, 8.207, 17.527], [9.219, 3.891, 24.583], [0.476, 9.469, 22.761], [3.965, 1.497, 22.578], [10.257, 7.665, 18.482], [2.221, 6.7, 24.524], [3.777, 0.387, 18.832], [7.471, 1.493, 22.576], [2.114, 2.774, 20.427], [9.365, 2.727, 20.251], [7.516, 0.397, 18.913], [9.199, 5.534, 20.884], [5.764, 4.264, 19.402], [5.764, 2.934, 20.88], [3.961, 6.745, 22.561], [2.326, 9.464, 19.146], [0.475, 7.993, 24.146], [5.725, 9.138, 24.573], [2.223, 0.088, 23.059], [7.473, 9.465, 22.755], [7.272, 5.602, 18.874], [5.478, 9.833, 16.99], [3.971, 9.47, 22.761], [0.927, 6.551, 17.153], [0.473, 2.746, 24.166], [3.932, 1.709, 20.426], [9.224, 6.696, 24.513], [0.448, 1.505, 20.4], [9.223, 5.326, 23.045], [2.222, 5.333, 23.05], [3.796, 6.807, 20.52], [5.649, 0.359, 20.816], [5.726, 3.892, 24.584], [7.161, 2.977, 18.688], [2.28, 0.277, 20.937], [5.721, 6.698, 24.512], [0.475, 1.498, 22.578], [7.473, 2.744, 24.162], [2.271, 5.469, 20.873], [9.205, 0.312, 20.911], [9.222, 9.136, 24.571], [5.634, 4.326, 13.026], [9.106, 9.408, 18.916], [9.224, 0.082, 23.054], [1.529, 7.577, 12.765], [7.471, 6.739, 22.557], [2.374, 4.25, 18.94], [7.277, 1.372, 16.513], [8.598, 6.873, 14.059], [10.142, 10.38, 15.344], [9.146, 4.28, 18.671], [4.256, 8.143, 12.159], [1.595, 9.504, 14.778], [5.452, 2.187, 14.69], [1.984, 4.515, 13.901], [9.24, 8.092, 20.674], [2.46, 5.317, 17.058], [1.634, 2.716, 15.47], [3.482, 0.664, 15.619], [0.975, 2.913, 18.071], [8.927, 9.594, 16.971], [4.323, 8.376, 19.398], [4.508, 7.173, 16.829]]}, "structure_after_r2SCAN": {"cell_angstrom": [10.5, 10.5, 30.0], "elements": "O O Si Si Si Si O Si O O O Si O O O O O O O O Si Si Si Si O O O O O O O Si O O O O O O Si O Si O O O Si Si Si Si O O Si Si Si O O O Si O O O O O O Si Si Si O O O O O O Hf O O O Hf O Hf O O Hf Hf O Hf O O O O Hf O Hf Hf O O O O O O O O O O O O O O O O Hf O O Hf Hf O Hf O O O O Hf Hf Hf O Hf Hf Hf Hf O O O O O O Hf O O O O Hf Hf O O Hf Ba Ba Ca Ca Ba O O Ba O O O Ba O O O Ba", "tags": "0100001111100111010100100100001000100110110110111110111110110001001100001121112222212221222111221122212121111112122221121212122112112221121121211111111111111111", "positions_angstrom": [[1.488, 1.186, 7.215], [3.432, -0.092, 12.716], [5.208, 3.607, 6.559], [2.001, 6.512, 8.78], [0.108, 1.765, 7.91], [2.524, 10.424, 6.989], [8.702, 2.761, 11.119], [7.186, 2.301, 10.803], [3.644, 1.232, 10.385], [6.356, 1.895, 12.138], [0.158, 3.598, 11.576], [10.142, 4.735, 8.21], [2.964, 9.984, 8.508], [7.912, 5.067, 11.833], [5.331, 9.574, 10.119], [9.218, 9.093, 13.352], [0.076, 7.246, 5.416], [10.221, 8.585, 10.871], [6.92, 10.474, 6.428], [6.198, 6.74, 12.858], [5.449, 0.636, 6.762], [6.545, 5.991, 6.701], [3.023, 1.209, 11.923], [3.738, 6.014, 6.424], [5.057, 3.62, 8.176], [6.536, 3.538, 10.027], [7.717, 6.801, 5.945], [5.443, 2.107, 6.082], [2.614, 6.814, 5.592], [1.752, 9.341, 6.058], [1.958, 7.119, 10.277], [5.653, 4.68, 9.239], [9.348, 0.839, 7.401], [1.266, 7.563, 7.784], [7.713, 9.294, 11.221], [9.539, 5.99, 7.389], [3.376, 6.123, 8.009], [3.103, 6.53, 14.083], [9.325, 4.527, 11.095], [9.103, 8.836, 6.531], [6.304, 5.378, 12.046], [0.194, 1.767, 9.509], [10.342, 3.314, 7.429], [9.701, 0.574, 11.672], [0.215, 2.228, 15.778], [9.23, 7.217, 6.345], [5.337, 2.635, 13.181], [9.243, 9.532, 11.814], [5.287, 5.504, 10.646], [9.161, 4.603, 9.471], [-0.048, 1.944, 11.132], [4.172, 0.146, 9.387], [1.75, 7.41, 14.234], [9.363, 1.344, 15.87], [10.219, 5.985, 11.46], [3.784, 2.522, 12.603], [0.612, 7.308, 11.301], [7.96, 9.428, 8.625], [1.483, 1.609, 11.76], [7.275, 0.998, 9.896], [6.523, 4.466, 6.133], [3.907, 4.44, 5.996], [3.986, 0.092, 6.242], [7.01, 9.912, 9.905], [1.427, 7.761, 6.168], [8.323, 10.082, 7.199], [10.243, 3.808, 15.652], [0.53, 6.395, 14.698], [5.176, 6.732, 6.234], [1.083, 5.178, 8.82], [6.45, 5.825, 8.352], [5.37, 0.556, 8.381], [7.414, 0.589, 19.648], [3.996, 4.436, 18.22], [7.336, 2.998, 21.993], [0.44, 9.349, 18.198], [5.632, 8.634, 18.154], [7.069, 7.2, 18.415], [7.337, 6.779, 23.372], [0.342, 5.532, 21.79], [3.837, 3.004, 22.002], [5.587, 4.114, 22.276], [3.835, 6.782, 23.378], [1.886, 6.825, 19.743], [5.587, -1.13, 22.285], [0.337, 3.003, 22.002], [9.086, 0.233, 23.765], [5.593, 4.642, 20.177], [2.086, 0.238, 23.772], [3.836, 1.534, 23.396], [5.587, 0.235, 23.762], [0.152, 5.678, 19.687], [7.467, 5.633, 19.658], [4.002, 1.896, 18.026], [2.087, 7.93, 23.809], [2.087, 2.682, 23.815], [0.525, 4.3, 18.226], [2.236, 6.904, 16.945], [9.083, 2.678, 23.814], [0.34, 8.257, 21.992], [3.829, 0.284, 21.809], [10.142, 6.581, 17.781], [2.085, 5.487, 23.756], [3.682, -0.774, 18.057], [7.335, 0.28, 21.807], [1.992, 1.579, 19.636], [9.256, 1.523, 19.468], [7.393, -0.748, 18.154], [9.038, 4.359, 20.094], [5.612, 3.096, 18.63], [5.586, 1.767, 20.118], [3.825, 5.533, 21.792], [2.238, 8.292, 18.404], [0.339, 6.78, 23.377], [5.589, 7.926, 23.804], [2.087, -1.124, 22.29], [7.337, 8.253, 21.986], [7.105, 4.447, 18.065], [5.476, 8.66, 16.218], [3.835, 8.257, 21.992], [0.847, 5.469, 16.523], [0.336, 1.533, 23.397], [3.817, 0.528, 19.672], [9.088, 5.483, 23.744], [0.342, 0.328, 19.671], [9.087, 4.114, 22.276], [2.086, 4.12, 22.281], [3.66, 5.648, 19.769], [5.537, -0.812, 20.045], [5.59, 2.68, 23.815], [7.01, 1.8, 17.977], [2.173, -0.917, 20.177], [5.585, 5.486, 23.743], [0.338, 0.285, 21.81], [7.337, 1.531, 23.393], [2.159, 4.276, 20.124], [9.084, -0.897, 20.118], [9.085, 7.923, 23.802], [5.663, 4.235, 13.038], [8.984, 8.295, 18.266], [9.088, -1.13, 22.285], [1.402, 7.718, 12.632], [7.335, 5.526, 21.788], [2.259, 3.137, 18.218], [7.132, 0.275, 15.701], [8.371, 6.94, 14.417], [10.378, 9.866, 15.173], [8.966, 3.07, 17.881], [4.16, 8.033, 12.076], [1.824, 8.828, 14.972], [5.407, 2.048, 14.646], [1.784, 4.034, 13.507], [9.082, 6.925, 19.964], [2.355, 4.153, 16.291], [1.195, 1.691, 14.625], [3.363, 0.416, 15.501], [0.963, 1.879, 17.222], [8.886, 8.58, 16.278], [4.262, 7.241, 18.741], [4.534, 5.978, 16.066]]}, "run_times": ["melt and quench of 2 cells with the learned potential PET-MAD, 64 runs (160 atoms): 2,040 to 4,809 s each on 4 vCPUs (AMD EPYC, Intel Xeon).", "r²SCAN relaxation, 128 runs (160 atoms): 93 to 1,182 s each on 16 vCPUs (AMD EPYC, Intel Xeon).", "HSE06 single point, 4 runs (160 atoms): 399 to 710 s each on 16 vCPUs (AMD EPYC, Intel Xeon)."]}